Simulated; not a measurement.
{"property": "capture of carriers at a defect's level", "host": "silicon", "formula": "Si", "space_group": "Fd-3m", "defect": "a vacancy of Si next to an interstitial O", "symbol": "v_Si–O_i", "level": "(+1/0)", "series": ["Capture at the levels of v_Si–O_i in silicon", "Capture at the (+1/0) level of v_Si in silicon, alone and with a neighbouring defect", "Capture at the (+1/0) level of O_i in silicon, alone and with a neighbouring defect"], "method": "Every value is calculated by DFT, and not measured, in our plane-wave PAW DFT code. Each is under its method's name: the screened hybrid HSE06; DD-r²SCAN, which is r²SCAN with a share of 1/ε∞ = 0.089 of unscreened exact exchange; the middle-range hybrid HISS; or plain r²SCAN, whose gap is too narrow. The cell has 216 sites, on r²SCAN's lattice, with a shifted 2×2×2 k-mesh and smooth cutoffs centred on 510 eV (HSE06 and HISS) and 540 eV (DD-r²SCAN and r²SCAN). Each charge's start came from a search of many sites, shapes and spins in r²SCAN and HSE06, on an earlier build. HSE06 relaxed those starts. To find two states that a downhill path joins, one charge's structure is then given the other charge and relaxed. Each method relaxed both states at those spins, and followed each along the line through the minima, with closed shells kept unpolarised. Lower electronic states were searched for at both minima's structures, and not at the other points. The points take a looser SCF tolerance than the default, which moved a test's energy by under 0.2 meV. Where the carrier leaves its orbital on the defect, the difference of the two curves is extended as a straight line. Levels have Kumagai and Oba's correction (Phys. Rev. B 89, 195205), and count from that method's own band edges. Cross-sections follow Alkauskas, Yan and Van de Walle (Phys. Rev. B 90, 075202), on each method's anharmonic curves. All take HSE06's electron–phonon coupling with the bands within 26 meV of the edge, uncorrected for the cell's charge, and a point charge's Sommerfeld factor at HSE06's harmonic mean mass. That analysis is by our own code. There is no spin–orbit coupling, dispersion term, vibrational entropy or narrowing of the gap by vibrations.", "lab_check": {"result": "This kind missed most of the marks that were set before it was compared with measurements. Only its levels passed. The figures are HSE06's, mostly for Si, Ge and GaN, and no gate oxide or silicon nitride was checked.", "levels": "Passed in HSE06 and DD-r²SCAN, and missed in the other two. 55 of 57 were found, and missed by 0.13 eV on average (10% of the gap), and by up to 0.67. DD-r²SCAN's missed by 0.13, HISS's by 0.18 and r²SCAN's by 0.28. Differences within a host missed by 0.14 eV, which is 90% of their mean size, though those over 0.2 eV had the right sign in 93% of pairs. The only three in oxides (Ga₂O₃ and ZnO) were all about 0.4 eV too shallow (34 to 71% of their depth). HSE06's gaps of GaN and AlN are 8% too narrow, and the other hybrids' 5 to 16% too wide. Oxides' gaps may be further off.", "relaxation_energies": "Missed. 20 were too large by 0.17 eV on average (53% of the measured mean), as an offset and not a factor, and the other hybrids' were larger still. In GaN about 0.07 eV of that comes from how the measured ones are defined. Changes within a host were good to 28%, and those over 0.1 eV had the right sign in 96% of pairs. Ten phonon energies were 37% too low, largely as they leave out the ions beyond the cell.", "light": "Missed. All 16 energies were too low, by 0.45 eV on average (17%; DD-r²SCAN's missed by 12% and HISS's by 11%) and by up to 1.3 in ZnO, though changes over 0.2 eV within a host all had the right sign. Ten widths in GaN were within 11% on average, but their order was unreliable.", "cross_sections": "Missed badly. 30 of 44 got a value. The 16 that release under three times their relaxation energy were off by a median factor of 10, and by up to 10⁵. The other 14 were off by a median factor of about 6,000, and by up to 10¹⁰ or more, nearly all too low, as were all 7 at attractive centres.", "barriers": "Missed. The cross-sections' own had a value for only 11, which missed by 0.02 eV on average, or as much as their size. Of the 16 classical barriers on the curves, 8 were under 0.1 eV, and the rest were 0.12 to 2.3 eV. So a high barrier or a small cross-section here doesn't show that the real capture is slow."}, "known_error": "A random sample, of 69 levels of 25 defects, was repeated in HSE06 in a cell about twice as large, at one k-point. In gaps over 2 eV the levels moved by 0.3% of the gap on average, the relaxation energies by 1.5% of their mean and the barriers by 5% of theirs. In narrower gaps those were 1.3%, 7% and 27%, the last mostly in a few cases. Cross-sections typically moved under twofold, but at worst by over 10⁵ (in Ge). By the later, fuller set of those repeats, about one in nine distances between the minima, and one in seven Huang–Rhys factors, moved by 10% or more. Searching 26 crossings in all coordinates changed their barriers by about 20% of their mean, and lowered 5 by over 0.1 eV. In a small cell, VASP's HSE06 repeated 172 sums of the two relaxation energies to 0.3% of their mean in the wider gaps, and to 0.5% in the narrower. In one more it ended in another electronic state, and was 55% higher. A barrier that rests on an extended curve is rough. Searching 61 defects again, with three times the random moves, found a lower state at 7 of their 183 stable charges (4%).", "definitions": "Q is the mass-weighted distance along the straight line from the higher charge's minimum (x = 0) to the lower's (x = 1). A charge's relaxation energy is its energy at the other's structure above its own minimum. Its phonon energy is from the cell's curvature along Q about that minimum, and its Huang–Rhys factor counts the phonons in its relaxation. A barrier on the curves is the least classical energy at which the two states meet, with the carrier at its band's edge. Tunnelling or a crossing off the line can make a real activation energy far lower, and a repulsive centre's field adds to it. Marcus's is (released − λ)²/4λ, for the mean relaxation energy λ, where the two are within twofold. A capture is inverted if it releases more than the final charge's relaxation energy. Light's energies are vertical ones, between the level and that band's edge. They're given where they lie in the gap and both charges keep the carrier on the defect, and don't show that it glows. A width is at half height, for a Gaussian. It takes one vibration along the line for all those in the cell, and so is narrower than they would give wherever soft and stiff ones both take part. A cross-section is for direct capture by many phonons alone, into one final structure, and is the coefficient over √(3kT/m), with the density-of-states mass. It leaves out capture through excited or hydrogen-like states, other vibrations, Auger capture and light, so a real one can be far larger. The carrier is taken to be in its band, though many oxides trap holes by themselves. A host's atom between the sites, with an empty site beside it, has sometimes just swung aside by about 1 Å, with its bonds whole. A small v is a vacancy.", "notes_with_values_in_HSE06_unless_they_name_another_method": ["Some of these results are doubtful; see the notes after them."], "band_gap_eV": {"HSE06": 1.14, "DD-r²SCAN": 1.15, "HISS": 1.42, "r²SCAN": 0.77}, "level_above_valence_band_eV": {"HSE06": 0.09, "DD-r²SCAN": 0.09, "HISS": 0.36, "r²SCAN": -0.1}, "distance_between_the_minima_u½Å": {"HSE06": 5.68, "DD-r²SCAN": 4.87, "HISS": 5.41, "r²SCAN": 4.49}, "longest_move_of_an_atom_Å": {"HSE06": 0.68, "DD-r²SCAN": 0.56, "HISS": 0.68, "r²SCAN": 0.48}, "states": [{"charge": 1, "net_spin_μB": 1, "structure_in_HSE06": "One O lies 0.84 Å from a 4-fold site of Si, with 2 Si at 1.70 Å.", "relaxation_is_a_rough_one_from_an_extended_curve_in": "HSE06, DD-r²SCAN, HISS and r²SCAN", "relaxation_energy_eV": {"HSE06": 0.66, "DD-r²SCAN": 0.51, "HISS": 0.8, "r²SCAN": 0.37}, "phonon_energy_meV": {"HSE06": 16, "DD-r²SCAN": 16, "HISS": 19, "r²SCAN": 16}, "Huang_Rhys_factor": {"HSE06": 40.0, "DD-r²SCAN": 31.0, "HISS": 43.0, "r²SCAN": 24.0}}, {"charge": 0, "net_spin_μB": 0, "structure_in_HSE06": "One O lies between the sites, with 2 Si at 1.69 Å. A 4-fold site of Si is empty, 1.08 Å from the O.", "relaxation_energy_eV": {"HSE06": 0.35, "DD-r²SCAN": 0.3, "HISS": 0.36, "r²SCAN": 0.24}, "phonon_energy_meV": {"HSE06": 13, "DD-r²SCAN": 12, "HISS": 13, "r²SCAN": 11}, "Huang_Rhys_factor": {"HSE06": 27.0, "DD-r²SCAN": 25.0, "HISS": 28.0, "r²SCAN": 22.0}}], "electron_capture": {"reaction": "v_Si–O_i(+1) + e⁻ → v_Si–O_i(0)", "centre": "attractive", "energy_released_eV": {"HSE06": 1.05, "DD-r²SCAN": 1.06, "HISS": 1.06, "r²SCAN": 0.87}, "barrier_on_the_curves_eV": {"HSE06": "not found, as the level stops moving", "DD-r²SCAN": "not found, as the level stops moving", "HISS": "not found, as the level stops moving", "r²SCAN": "not found, as the level stops moving"}, "Marcus's_barrier_eV": {"HSE06": 0.15, "DD-r²SCAN": 0.27, "r²SCAN": 0.26}, "emitted_light_eV": {"HSE06": 0.7, "DD-r²SCAN": 0.76, "HISS": 0.7, "r²SCAN": 0.63}, "its_width_at_0_K_eV": {"HSE06": 0.1, "DD-r²SCAN": 0.1, "HISS": 0.11, "r²SCAN": 0.09}, "no_cross_section": "The curves give none."}, "hole_capture": {"reaction": "v_Si–O_i(0) + h⁺ → v_Si–O_i(+1)", "centre": "neutral", "energy_released_eV": {"HSE06": 0.09, "DD-r²SCAN": 0.09, "HISS": 0.36, "r²SCAN": -0.1}, "barrier_on_the_curves_eV": {"HSE06": 0.11, "DD-r²SCAN": 0.08, "HISS": 0.05, "r²SCAN": 0.14}, "Marcus's_barrier_eV": {"HSE06": 0.09, "DD-r²SCAN": 0.06, "r²SCAN": 0.13}, "absorbed_light_that_frees_the_carrier_eV": {"HSE06": 0.44, "DD-r²SCAN": 0.39, "HISS": 0.72, "r²SCAN": 0.14}, "direct_multiphonon_cross_section_at_300_K_cm²": {"HSE06": 8.5e-17, "DD-r²SCAN": 2.4e-16, "HISS": 1.4e-15, "r²SCAN": 7.9e-18}, "its_range_among_the_hybrids_in_decades": 1.2, "in_HSE06": {"coupling_eV_per_u½Å": 0.011, "coupling_taken_at": "v_Si–O_i(+1)", "Sommerfeld_factor_at_300_K": 1.0, "coefficient_at_300_K_cm³_per_s": 1.3e-09, "cross_section_cm²": {"150 K": 2.7e-18, "450 K": 2.4e-16}, "its_activation_energy_near_300_K_eV": 0.08}}, "agreement_between_methods": {"the_level_lies": {"in the gap's lower half": "HSE06, DD-r²SCAN and HISS", "outside the gap": "r²SCAN"}, "the_electron's_capture_is": {"inverted": "HSE06, DD-r²SCAN, HISS and r²SCAN"}, "the_hole's_capture_is": {"not inverted": "HSE06, DD-r²SCAN, HISS and r²SCAN"}, "range_of_λ_among_the_hybrids_as_percent_of_its_mean": 35}, "atoms_in_HSE06": {"orbital_that_takes_the_carrier": "By Löwdin's projections at x = 0.5 and one k-point, which can make like atoms differ, it has 29% on Si3 (mostly p) and 22% on Si4 (mostly p), and 15% on the half of the atoms that is furthest from the defect.", "columns": "atom | place at x = 0, in Å from the defect's middle | move to x = 1, in Å | moments at x = 0 and 1, in μB", "nearest_atoms": ["O1 | 0.00 0.00 0.00 | -0.04 0.04 0.24 | 0.04 0.00", "Si1 | -1.16 -1.10 0.59 | -0.03 -0.01 0.10 | 0.02 0.00", "Si2 | 1.10 1.16 0.59 | 0.01 0.03 0.10 | 0.02 0.00", "Si3 | -1.52 1.52 -2.35 | 0.38 -0.38 0.04 | 0.41 0.00", "Si4 | 1.54 -1.54 -2.44 | -0.47 0.47 0.13 | 0.12 0.00", "Si5 | 2.70 -2.70 -0.79 | -0.20 0.20 -0.10 | 0.01 0.00", "Si6 | -2.77 2.77 -0.82 | 0.19 -0.19 -0.06 | 0.03 0.00", "Si7 | 4.05 -4.05 -2.21 | -0.11 0.11 0.03 | 0.01 0.00", "Si8 | -4.13 4.13 -2.21 | 0.10 -0.10 0.02 | 0.02 0.00", "Si9 | 5.41 -5.41 -0.83 | -0.06 0.06 -0.02 | 0.00 0.00", "Si10 | -5.49 5.49 -0.83 | 0.06 -0.06 -0.01 | 0.01 0.00"]}, "curves_in_HSE06": {"columns": "x | Q in u½Å | the cell's energy in eV above its own minimum, of v_Si–O_i(+1) | of v_Si–O_i(0). Brackets mark a point that the curve leaves out, as one charge's electrons are changing their state there or before it, and a dash one that wasn't obtained.", "points": ["-1.42 | -8.05 | 2.591 | (3.084)", "-1.04 | -5.92 | 1.393 | 1.924", "-0.71 | -4.01 | 0.620 | 1.185", "-0.38 | -2.19 | 0.172 | 0.705", "0.00 | 0.00 | 0.000 | 0.353", "0.17 | 0.95 | 0.027 | 0.251", "0.33 | 1.89 | 0.103 | 0.169", "0.50 | 2.84 | 0.215 | 0.104", "0.67 | 3.79 | (0.321) | 0.052", "0.83 | 4.73 | (0.314) | 0.015", "1.00 | 5.68 | (0.302) | 0.000", "1.44 | 8.18 | (0.530) | 0.233", "1.65 | 9.36 | (1.013) | 0.719", "1.81 | 10.25 | (1.792) | 1.499", "1.94 | 11.03 | (3.006) | 2.713"]}, "host_crystal": {"primitive_cell_Å": ["0.0000 2.7221 -2.7221", "-2.7221 -2.7221 0.0000", "0.0000 2.7221 2.7221"], "supercell_matrix": [[-3, -6, -3], [-3, 0, 3], [-3, 0, -3]], "nearest_image_Å": 16.3, "means_over_directions_in_HSE06": {"optical_permittivity": 11.22, "static_permittivity": 11.2}, "masses_of_one_band_and_valley_in_HSE06": {"electron": {"density_of_states": 0.32, "harmonic_mean": 0.26}, "hole": {"density_of_states": 0.57, "harmonic_mean": 0.22}}}, "notes_on_the_results": {"notes_with_values_in_HSE06_unless_they_name_another_method": ["At the other charge's structure v_Si–O_i(0) has a lower electronic state than the one whose values are given: by 0.17 eV in HSE06 (net spin 0 μB), 0.22 eV in DD-r²SCAN (net spin 0 μB), 0.31 eV in HISS (net spin 0 μB) and 0.13 eV in r²SCAN (net spin 0 μB).", "In HSE06, DD-r²SCAN, HISS and r²SCAN the level stops moving along the line before it reaches the conduction band. An excited state, which an extended curve may follow, or other motions could still take it there, so this doesn't show that electrons are captured slowly.", "In HSE06 and HISS an atom moves by over 0.6 Å, so one straight vibration describes the change only roughly.", "In r²SCAN the level lies outside the gap, so one of the two charges would give up its carrier to a band."]}, "run_times": ["HSE06 relaxation and search for lower electronic states in our DFT code, 3 runs (216 atoms): 46 to 124 s each on one H200.", "HSE06 in our DFT code: both charges' relaxations, the points of both curves, and the searches for lower electronic states (216 atoms): 701 s on one H200.", "HSE06 relaxation of the perfect supercell, and band edges in the primitive cell, in our DFT code (216 atoms): 22 s on one H200.", "HSE06 electron–phonon couplings with the band edges in our DFT code (216 atoms): 340 s on one H200.", "DD-r²SCAN in our DFT code: both charges' relaxations, the points of both curves, and the searches for lower electronic states (216 atoms): 1,079 s on one H200.", "DD-r²SCAN relaxation of the perfect supercell, and band edges in the primitive cell, in our DFT code (216 atoms): 25 s on one H200.", "HISS in our DFT code: both charges' relaxations, the points of both curves, and the searches for lower electronic states (216 atoms): 832 s on one H100.", "HISS relaxation of the perfect supercell, and band edges in the primitive cell, in our DFT code (216 atoms): 36 s on one H200.", "r²SCAN in our DFT code: both charges' relaxations, the points of both curves, and the searches for lower electronic states (216 atoms): 2,687 s on 32 vCPUs (AMD EPYC).", "r²SCAN relaxation of the perfect supercell, and band edges in the primitive cell, in our DFT code (216 atoms): 52 s on 32 vCPUs (AMD EPYC)."]}